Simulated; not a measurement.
{"formula": "Cs4RbI5", "space_group": "I4/mmm", "property": "electric field gradients and quadrupole couplings", "method": {"name": "r²SCAN+rVV10", "program": "dft", "known_error": "In our tests on 74 crystals, 83 quadrupole couplings of various elements lay typically 10% from the measured ones, and within 25% four times in five, though small ones can be far off."}, "notes": ["The gradients are for atoms at rest. Vzz is the tensor's principal value of largest size. A coupling is the size of eQVzz/h, for the isotope's tabulated quadrupole moment Q (Stone, IAEA, INDC(NDS)-0833, 2021). A site's number counts its element's sites in the structure's order.", "Spin–orbit coupling is left out, which can move the gradients at and beside I. In our tests it moved some heavy elements' by next to nothing, and Bi's in Bi₂Se₃ by over half.", "The remaining notes are on the crystal's structure and ground state.", "The gap of a halide in r²SCAN+rVV10 is typically 25 to 35% too narrow, by our tests.", "With spin–orbit coupling a gap in r²SCAN+rVV10 is usually too narrow, so it needn't be nearer the real one than the gap without."], "structure": {"cell": {"a": 5.383, "c": 38.001}, "sites": [["Cs", "4e", 0, 0, 0.1988], ["Cs", "4e", 0, 0, 0.4007], ["Rb", "2a", 0, 0, 0], ["I", "2b", 0, 0, 0.5], ["I", "4e", 0, 0, 0.0971], ["I", "4e", 0, 0, 0.2997]], "relaxed_in": "r²SCAN+rVV10", "starting_structure": "a calculated one from the Alexandria database"}, "values": {"sites": {"Cs1": {"Vzz_1e21_V_per_m2": 0.72, "asymmetry": 0.0, "isotope": "133Cs", "quadrupole_coupling_size_MHz": 0.06, "highest_NQR_line_MHz": 0.013}, "Cs2": {"Vzz_1e21_V_per_m2": -0.146, "asymmetry": 0.0, "isotope": "133Cs", "quadrupole_coupling_size_MHz": 0.012, "highest_NQR_line_MHz": 0.003}, "Rb": {"Vzz_1e21_V_per_m2": -0.91, "asymmetry": 0.0, "isotope": "87Rb", "quadrupole_coupling_size_MHz": 2.93, "highest_NQR_line_MHz": 1.46}, "I1": {"Vzz_1e21_V_per_m2": -3.92, "asymmetry": 0.0, "Vzz_axis": "along c (towards a neighbouring Cs)", "isotope": "127I", "quadrupole_coupling_size_MHz": 65.3, "highest_NQR_line_MHz": 19.6}, "I2": {"Vzz_1e21_V_per_m2": 1.76, "asymmetry": 0.0, "Vzz_axis": "along c (along its bonds to Cs and Rb)", "isotope": "127I", "quadrupole_coupling_size_MHz": 29.2, "highest_NQR_line_MHz": 8.77}, "I3": {"Vzz_1e21_V_per_m2": 0.25, "asymmetry": 0.0, "Vzz_axis": "along c (towards a neighbouring Cs)", "isotope": "127I", "quadrupole_coupling_size_MHz": 4.17, "highest_NQR_line_MHz": 1.25}}}, "ground_state": {"method": "r²SCAN+rVV10", "program": "dft", "energy_above_hull_meV_per_atom": 38, "magnetic_order": "none"}, "notes_on_the_results": {"notes": ["By Löwdin's projections, I1's p orbital along the axis of Vzz holds 1.83 electrons, and the two across it 1.89 each on average; I2's p orbital along the axis of Vzz holds 1.84 electrons, and the two across it 1.81 each on average; I3's p orbital along the axis of Vzz holds 1.80 electrons, and the two across it 1.80 each on average. These counts move charge from anions to cations, so they compare only between sites with like neighbours, and to about 0.03 electron. In our tests an imbalance of under 0.2 electron followed the gradient poorly."]}, "run_times": {"this_property": ["r²SCAN+rVV10 single point with electric field gradients (10 atoms, 81 k-points): 46 s on 4 vCPUs (Intel Xeon).", "r²SCAN+rVV10 single point (10 atoms, 81 k-points): 59 s on 4 vCPUs (Intel Xeon).", "Together these used 7.0 vCPU-minutes."]}}